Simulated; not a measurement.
{"formula": "Ba4ZnGa3", "space_group": "Pmm2", "property": "orbital make-up of the electronic states", "method": {"name": "r²SCAN, with Löwdin's projections of the states", "program": "our DFT code", "known_error": "In our tests on 61 crystals, our DFT code and VASP agreed within 0.05 eV on a centre and 1 point on a share nine times in ten, but another choice of orbitals often changes a share by 10 to 60% of itself, and typically moves a centre by 0.1 eV, or by 0.3 for an early metal's d and 0.7 for a metal's p."}, "notes": ["Our DFT code projects the states on free atoms' orbitals, made orthogonal by Löwdin's method, and our own script averages over energy, so counts and shares are approximate.", "A shell's centre is the mean energy of the middle 80% of its filled states, over all its element's atoms, and its marks are the means around their 10% and 90% points. Its count includes its share of the bonds, so a formally empty shell has one too.", "In our tests against measurement (in arXiv:1505.05245 and arXiv:2007.11150), r²SCAN put the d states of Zn and Cd 1.6 to 3.2 eV too high.", "Energies are from the Fermi level, and states are counted down to −17 eV. A shell may have gaps between its marks, so its centre is a mean and needn't be a level. Weight in a distant band can pull a mark far out, and the centre too.", "Densities of states are of both spins, and are converged to about 5%, except beside narrow peaks and in dips. Those at the Fermi level are averaged over about 0.1 eV, so beside a steep edge they take in its tail.", "The rest of the states lies in shells that aren't named, such as most elements' outer s, or in no orbital, as between the atoms. Most metals' empty p shells aren't projected on, so their neighbours' counts and shares take in part of that weight.", "The empty d shell of Ba is projected on for the shares, and not for the counts.", "The d shell of Ba is wide enough to take in part of the neighbours' states, so its weight at the Fermi level can be too high.", "These states are calculated without spin–orbit coupling, which would split Ba 5p."], "caution": "The crystal's structure or ground state is in some doubt; see the notes after the results.", "structure": {"cell": {"a": 4.606, "b": 5.376, "c": 11.168}, "sites": [["Ba", "1a", 0, 0, 0], ["Ba", "1b", 0, 0.5, 0.4975], ["Ba", "1c", 0.5, 0, 0.7029], ["Ba", "1d", 0.5, 0.5, 0.2025], ["Zn", "1a", 0, 0, 0.3116], ["Ga", "1b", 0, 0.5, 0.8007], ["Ga", "1c", 0.5, 0, 0.3927], ["Ga", "1d", 0.5, 0.5, 0.9002]], "relaxed_in": "r²SCAN", "starting_structure": "a calculated one from the Alexandria database"}, "values": {"filled_shells": {"Ba 5p": {"electrons_per_atom": 6.0, "centre_eV": -14.25, "lower_mark_eV": -14.6, "upper_mark_eV": -14.0}, "Zn 3d": {"electrons_per_atom": 10.0, "centre_eV": -7.38, "lower_mark_eV": -7.6, "upper_mark_eV": -7.2}, "Ga 4s": {"electrons_per_atom": 1.4, "centre_eV": -6.01, "lower_mark_eV": -7.7, "upper_mark_eV": -3.0}, "Ga 4p": {"electrons_per_atom": 3.1, "centre_eV": -1.62, "lower_mark_eV": -6.3, "upper_mark_eV": -0.3}}, "states_at_the_fermi_level_per_eV_per_atom": 0.77, "mean_states_per_eV_per_atom_in_ranges_from_the_fermi_level": {"−1.5 to 0 eV": 0.72, "−0.3 to 0 eV": 0.78, "0 to 0.3 eV": 0.81, "0 to 1.5 eV": 0.87}, "shares_at_the_fermi_level_percent": {"Ba 5d": 56, "Ga 4p": 33, "Ga 4s": 1, "the rest": 10}, "states_at_the_fermi_level_per_eV_per_atom_of_its_element": {"Ba 5d": 0.86, "Zn 3d": 0.011, "Ga 4s": 0.022, "Ga 4p": 0.67}}, "ground_state": {"method": "r²SCAN", "program": "our DFT code", "energy_above_hull_meV_per_atom": 31, "magnetic_order": "ferromagnetic", "kind_of_order_is_decided_in_this_method": false}, "notes_on_the_results": {"notes": ["Within 1.5 eV of the Fermi level the density of states, per eV and atom and averaged over about 0.1 eV, is highest (1.23) at +1.15 eV. Within 1.5 eV of the Fermi level it is lowest (0.43) at −0.50 eV.", "The remaining notes are on the crystal's structure and ground state.", "The magnetic order is undecided, since the lowest states are too close to rank with confidence. DFT often gives a metal weak moments that the real one lacks, so this one's may not be real."]}, "run_times": {"this_property": ["Our DFT code, r²SCAN single point with density of states, 2 runs (8 atoms, 224 k-points, 1,008-point k-mesh for the density of states, spin-polarised): 2.1 to 2.6 min each on 16 vCPUs (AMD EPYC).", "Of these, the runs added for the analysis of the shells (methods run: r²SCAN) used 34 vCPU-minutes.", "Of these, the runs added for the analysis of the Fermi level (methods run: r²SCAN) used 42 vCPU-minutes.", "A calculation may also rest on runs that weren't added for it."]}}